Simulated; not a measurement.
{"formula": "Sc3MgNi8", "space_group": "R3m", "property": "orbital make-up of the electronic states", "method": {"name": "r²SCAN, with Löwdin's projections of the states", "program": "our DFT code", "known_error": "In our tests on 61 crystals, our DFT code and VASP agreed within 0.05 eV on a centre and 1 point on a share nine times in ten, but another choice of orbitals often changes a share by 10 to 60% of itself, and typically moves a centre by 0.1 eV, or by 0.3 for an early metal's d and 0.7 for a metal's p."}, "notes": ["Our DFT code projects the states on free atoms' orbitals, made orthogonal by Löwdin's method, and our own script averages over energy, so counts and shares are approximate.", "A shell's centre is the mean energy of the middle 80% of its filled states, over all its element's atoms, and its marks are the means around their 10% and 90% points. Its count includes its share of the bonds, so a formally empty shell has one too.", "Energies are from the Fermi level, and states are counted down to −12 eV, or −17 for Sc 3d. A shell may have gaps between its marks, so its centre is a mean and needn't be a level. Weight in a distant band can pull a mark far out, and the centre too.", "Densities of states are of both spins, and are converged to about 5%, except beside narrow peaks and in dips. Those at the Fermi level are averaged over about 0.1 eV, so beside a steep edge they take in its tail.", "The rest of the states lies in shells that aren't named, such as most elements' outer s, or in no orbital, as between the atoms. Most metals' empty p shells aren't projected on, so their neighbours' counts and shares take in part of that weight.", "The d shell of Sc is wide enough to take in part of the neighbours' states, so its weight in the filled states and at the Fermi level can be too high."], "structure": {"cell": {"a": 4.819, "c": 23.647}, "sites": [["Sc", "3a", 0, 0, 0], ["Sc", "3a", 0, 0, 0.1269], ["Sc", "3a", 0, 0, 0.5066], ["Mg", "3a", 0, 0, 0.6293], ["Ni", "3a", 0, 0, 0.3153], ["Ni", "3a", 0, 0, 0.8155], ["Ni", "9b", 0.1669, 0.8331, 0.3992], ["Ni", "9b", 0.1677, 0.8323, 0.8987]], "relaxed_in": "r²SCAN", "starting_structure": "a calculated one from the Alexandria database"}, "values": {"filled_shells": {"Sc 3d": {"electrons_per_atom": 2.0, "centre_eV": -2.35, "lower_mark_eV": -4.4, "upper_mark_eV": -0.4}, "Ni 3d": {"electrons_per_atom": 8.9, "centre_eV": -2.03, "lower_mark_eV": -3.5, "upper_mark_eV": -0.7}}, "states_at_the_fermi_level_per_eV_per_atom": 0.58, "mean_states_per_eV_per_atom_in_ranges_from_the_fermi_level": {"−1.5 to 0 eV": 1.55, "−0.3 to 0 eV": 1.04, "0 to 0.3 eV": 0.65, "0 to 1.5 eV": 0.8}, "shares_at_the_fermi_level_percent": {"Ni 3d": 68, "Sc 3d": 14, "the rest": 18}, "states_at_the_fermi_level_per_eV_per_atom_of_its_element": {"Sc 3d": 0.34, "Ni 3d": 0.59}}, "ground_state": {"method": "r²SCAN", "program": "our DFT code", "energy_above_hull_meV_per_atom": 1, "magnetic_order": "none"}, "notes_on_the_results": {"notes": ["Within 1.5 eV of the Fermi level the density of states, per eV and atom and averaged over about 0.1 eV, is highest (3.10) at −1.10 eV. It stays above half of that from −1.33 to −0.73 eV. Within 1.5 eV of the Fermi level it is lowest (0.40) at +0.80 eV."]}, "run_times": {"this_property": ["Our DFT code, r²SCAN single point with density of states (12 atoms, 9×9×9 k-mesh, 16×16×16 k-mesh for the density of states): 83 s on 16 vCPUs (AMD EPYC)."]}}